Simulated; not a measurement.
{"material": "amorphous SiO₂", "defect": "Te in place of Si", "method": "These results are calculated by density functional theory, in the hybrid HSE06 unless a key names another functional. The film is modelled by 6 periodic cells, with no surface, which were chosen from 12 for a low energy, a wide gap and few dangling bonds. First the learned potential PET-MAD-S 1.6 quenched them from the melt at about 80 K/ps, with springs to keep hot anions from pairing. r²SCAN then aged each by keeping whichever of over 100 local disturbances lowered it, and r²SCAN+rVV10 relaxed it to zero stress. Plain r²SCAN then relaxed its atoms once more. Each site is a random Si atom of a cell. The film only relaxes about the defect, and isn't melted or annealed with it, so an impurity that was there during growth may be bonded otherwise. Our plane-wave PAW DFT code relaxed each charge at fixed volume and spin, first in r²SCAN (500 eV) from distorted starts and from the neighbouring charges' structures, and then in HSE06 (450 eV) from the best of those, at the k-point (¼, ¼, ¼), with Γ too for the band edges. Spin–orbit coupling and zero-point motion are left out. Charged cells have Kumagai and Oba's correction, and vertical levels that of Gake et al., both in our own code, with the film's dielectric constants from perturbation theory in r²SCAN, at Γ in one to three of its cells.", "known_error": "In our tests, mostly on vacancies, H and main-group guests in oxides and nitrides, a site's thermodynamic level in HSE06 moved by 0.05 eV in VASP at the same structures (root mean square), by 0.2 in a cell four times as large, and by 0.2 with 60% more starts, which moved a mean of six sites by 0.1. Most hardly moved, and a few by 1 eV or more. Those starts moved HSE06's vertical levels by 0.4 eV, and formation energies in both HSE06 and r²SCAN by 0.2, apart from two sites in Si₃N₄. Where we compared them, HSE06's gaps of such cells lay from about 1.5 eV under measured ones (SiO₂ and AlN) to about 1 over (Nb₂O₅), so whether a level near an edge is in a real film's gap isn't settled.", "check_against_measurements": "In HSE06, eleven vertical levels in amorphous oxides were 0.9 eV from measured absorption, photoemission and detrapping energies (root mean square), which misses our bar of 0.6, though an absorption also has the attraction that these leave out. The error in a change was 1.2 eV, against 2.1 for predicting none. HSE06's thermodynamic levels in two silicate glasses failed against redox potentials in melts: under 80% of pairs were in order, and changes were worse than predicting none. A melt compensates each charge and these cells don't, and the errors follow the defect's charge, by about 1 eV for each unit.", "warnings": ["Some of these results are doubtful; see the notes after them."], "definitions": "A level is the Fermi level at which two relaxed charges are equal in energy, whatever barrier lies between them. A vertical level keeps the atoms of its first charge, and has no attraction between electron and hole. Each method's edges are its own highest filled and lowest empty levels of the same cell with nothing added. They can be tail states, and they and the film's own traps can lie on the miscoordinated atoms that a fast quench leaves. U is the level at which a charge gains an electron less that at which it loses one. It is given only at sites where every carrier is on or beside the defect, and the spin on the Te changes in both steps with no bond between anions made or broken, so its mean needn't be the difference of the mean levels. A carrier counts as spread if under about half of it lies in a sphere of 15 atoms' volume. So small a cell can't hold a shallow, hydrogen-like state. A state with no unpaired electron is spin-restricted. Each method has its own state of each charge, which is the lowest that it found, except that one with a spread carrier has to be 0.7 eV lower to count, and one with a carrier trapped elsewhere 0.5 eV. Charges that weren't tried can be lower, as the film itself can trap further carriers. A bond is any contact within 0.45 Å of the covalent radii's sum that no third atom bridges at over 80°. Formation energies have the Fermi level at the method's own valence edge, and exchange atoms with trigonal Te and Si. They leave out what the glass itself gained, where undoing the defect shows a gain. If the Te held all the change, its formal valence would be the charge plus 4.", "charges_tried": ["+2", "+1", "0", "−1"], "sites": 6, "levels": [{"charges": "+2/+1", "above_valence_edge_in_hse06_ev": {"mean": 0.35, "standard_deviation": 0.35, "sites": 6}, "below_conduction_edge_in_hse06_ev": {"mean": 7.14, "standard_deviation": 0.36, "sites": 6}, "above_valence_edge_by_site_in_hse06_ev": [0.34, 0.21, 0.5, -0.26, 0.74, 0.57], "above_valence_edge_in_r2scan_ev": {"mean": -0.63, "standard_deviation": 0.35, "sites": 6}, "notes_on_hse06": ["At 1 of the 6 sites it lies below the valence edge, so charge +2 is at best metastable.", "At 1 of the 6 sites the spin changes on the atoms beside the Te, and hardly on the Te itself."]}, {"charges": "+1/0", "above_valence_edge_in_hse06_ev": {"mean": 1.21, "standard_deviation": 0.27, "sites": 6}, "below_conduction_edge_in_hse06_ev": {"mean": 6.28, "standard_deviation": 0.25, "sites": 6}, "above_valence_edge_by_site_in_hse06_ev": [1.4, 1.21, 1.4, 0.86, 0.89, 1.49], "above_valence_edge_in_r2scan_ev": {"mean": 0.43, "standard_deviation": 0.24, "sites": 6}, "notes_on_hse06": ["At 1 of the 6 sites the spin changes on the atoms beside the Te, and hardly on the Te itself."]}, {"charges": "0/−1", "above_valence_edge_in_hse06_ev": {"mean": 5.8, "standard_deviation": 0.4, "sites": 6}, "below_conduction_edge_in_hse06_ev": {"mean": 1.69, "standard_deviation": 0.41, "sites": 6}, "above_valence_edge_by_site_in_hse06_ev": [5.79, 5.62, 6.11, 5.09, 6.08, 6.1], "above_valence_edge_in_r2scan_ev": {"mean": 4.84, "standard_deviation": 0.43, "sites": 6}}], "vertical_levels": [{"from_charge": "+2", "to_charge": "+1", "above_valence_edge_in_hse06_ev": {"mean": 2.75, "standard_deviation": 1.15, "sites": 6}, "below_conduction_edge_in_hse06_ev": {"mean": 4.74, "standard_deviation": 1.17, "sites": 6}, "above_valence_edge_by_site_in_hse06_ev": [2.27, 2.23, 2.5, 2.05, 5.07, 2.38]}, {"from_charge": "+1", "to_charge": "+2", "above_valence_edge_in_hse06_ev": {"mean": -1.24, "standard_deviation": 0.11, "sites": 3}, "below_conduction_edge_in_hse06_ev": {"mean": 8.75, "standard_deviation": 0.15, "sites": 3}, "above_valence_edge_by_site_in_hse06_ev": [-1.36, null, -1.16, null, null, -1.2], "notes_on_hse06": ["At 3 of the 6 sites it lies within the valence band.", "At 3 of the 6 sites there is no value, as a carrier lay away from the defect, the orbital nearest the gap wasn't the defect's, the changed state wasn't found on it, or a calculation failed. The mean leaves such sites out."]}, {"from_charge": "+1", "to_charge": "0", "above_valence_edge_in_hse06_ev": {"mean": 2.58, "standard_deviation": 0.3, "sites": 6}, "below_conduction_edge_in_hse06_ev": {"mean": 4.91, "standard_deviation": 0.28, "sites": 6}, "above_valence_edge_by_site_in_hse06_ev": [2.8, 2.53, 2.89, 2.3, 2.17, 2.79]}, {"from_charge": "0", "to_charge": "+1", "above_valence_edge_in_hse06_ev": {"mean": 0.09, "standard_deviation": 0.26, "sites": 6}, "below_conduction_edge_in_hse06_ev": {"mean": 7.41, "standard_deviation": 0.24, "sites": 6}, "above_valence_edge_by_site_in_hse06_ev": [0.22, 0.1, 0.19, -0.31, -0.1, 0.42], "notes_on_hse06": ["At 2 of the 6 sites it lies within the valence band."]}, {"from_charge": "0", "to_charge": "−1", "above_valence_edge_in_hse06_ev": {"mean": 7.44, "standard_deviation": 0.24, "sites": 6}, "below_conduction_edge_in_hse06_ev": {"mean": 0.05, "standard_deviation": 0.26, "sites": 6}, "above_valence_edge_by_site_in_hse06_ev": [7.31, 7.2, 7.69, 7.18, 7.59, 7.67], "notes_on_hse06": ["At 3 of the 6 sites it lies within the conduction band."]}, {"from_charge": "−1", "to_charge": "0", "above_valence_edge_in_hse06_ev": {"mean": 4.12, "standard_deviation": 0.8, "sites": 6}, "below_conduction_edge_in_hse06_ev": {"mean": 3.37, "standard_deviation": 0.8, "sites": 6}, "above_valence_edge_by_site_in_hse06_ev": [4.3, 3.92, 4.6, 2.58, 4.64, 4.67]}], "u_by_charge_in_hse06_ev": {"+1": {"mean": 0.97, "standard_deviation": 0.08, "sites": 4}, "0": {"mean": 4.66, "standard_deviation": 0.32, "sites": 5}}, "states_in_hse06": [{"charge": "+2", "sites_where_it_is_the_lowest_of_the_charges_tried_somewhere_in_the_gap": 5, "sites_by_unpaired_electrons": {"0": 6}, "sites_with_a_new_bond_between_anions": {"O–O": 1}, "bonds_of_the_added_Te": {"O": {"mean_number": 4.2, "mean_length_angstrom": 1.86}}, "formation_energy_in_r2scan_ev": {"mean": 6.88, "standard_deviation": 0.44, "sites": 6}}, {"charge": "+1", "sites_by_where_its_carriers_lie": {"on or beside the defect": 6}, "sites_where_it_is_the_lowest_of_the_charges_tried_somewhere_in_the_gap": 6, "sites_by_unpaired_electrons": {"1": 6}, "sites_by_element_with_most_spin": {"O": 3, "Te": 3}, "spin_on_the_added_Te_where_the_state_has_unpaired_electrons": {"mean": 0.25, "standard_deviation": 0.13, "sites": 6}, "bonds_of_the_added_Te": {"O": {"mean_number": 3.8, "mean_length_angstrom": 1.89}}, "formation_energy_in_r2scan_ev": {"mean": 6.25, "standard_deviation": 0.32, "sites": 6}}, {"charge": "0", "sites_by_where_its_carriers_lie": {"on or beside the defect": 6}, "sites_where_it_is_the_lowest_of_the_charges_tried_somewhere_in_the_gap": 6, "sites_by_unpaired_electrons": {"0": 6}, "bonds_of_the_added_Te": {"O": {"mean_number": 4.0, "mean_length_angstrom": 1.95}}, "formation_energy_in_r2scan_ev": {"mean": 6.68, "standard_deviation": 0.52, "sites": 6}}, {"charge": "−1", "sites_by_where_its_carriers_lie": {"on or beside the defect": 6}, "sites_where_it_is_the_lowest_of_the_charges_tried_somewhere_in_the_gap": 6, "sites_by_unpaired_electrons": {"1": 6}, "sites_by_element_with_most_spin": {"Te": 6}, "spin_on_the_added_Te_where_the_state_has_unpaired_electrons": {"mean": 0.6, "standard_deviation": 0.04, "sites": 6}, "bonds_of_the_added_Te": {"O": {"mean_number": 3.8, "mean_length_angstrom": 2.04}}, "formation_energy_in_r2scan_ev": {"mean": 11.52, "standard_deviation": 0.82, "sites": 6}}], "film": {"cells": 6, "atoms_in_a_cell": {"O": 72, "Si": 36}, "atoms_of_all_its_cells_by_number_of_bonds_in_r2scan": {"O": {"2": 432}, "Si": {"4": 216}}, "density_in_r2scan_rvv10_g_per_cm3": 2.26, "static_dielectric_constant_in_r2scan": 3.8, "electronic_dielectric_constant_in_r2scan": 2.14, "gap_in_hse06_ev": 7.49, "gap_in_r2scan_ev": 6.37, "cells_found_to_trap_one_hole_stably_with_nothing_added_in_hse06": "2 of 6", "cells_found_to_trap_one_electron_stably_with_nothing_added_in_hse06": "1 of 6"}, "notes_on_the_results": {"warnings": ["HSE06 often shares a hole between two O in silica, as at five of our six sites of Al there, where spin resonance finds it on one."]}, "run_times": ["a batch of r²SCAN relaxations in our DFT code, 115 runs (108 atoms): 15 to 1,727 s each on 16 vCPUs (AMD EPYC, Intel Xeon).", "a batch of r²SCAN single points in our DFT code, 6 runs (108 atoms): 9 to 12 s each on 16 vCPUs (AMD EPYC).", "a batch of HSE06 relaxations in our DFT code, 36 runs (108 atoms): 62 to 771 s each on 16 vCPUs (AMD EPYC, Intel Xeon).", "a batch of HSE06 single points in our DFT code, 12 runs (108 atoms): 28 to 1,857 s each on 16 vCPUs (AMD EPYC)."]}